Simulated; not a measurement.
{"formula": "Y4Au10Cd3", "space_group": "Cmce", "property": "relaxed structure and formation energy", "method": {"name": "r²SCAN", "program": "our DFT code", "known_error": "On alloys and other crystals with few anions or none in our tests, it missed measured formation enthalpies by 0.05 eV per atom and volumes by 1.5% on average. Its competing phases and elements may have used any of our builds. Put on one zero, their energies agreed within 0.13 meV per atom in nine of ten, but about one magnetic run in fifty ended in another state."}, "notes": ["A learned potential took the relaxation's first steps, and DFT finished it. No distortion of lower symmetry was looked for, except any that an order of spins or orbitals brings, so the crystal may be unstable against one.", "The values with spin–orbit coupling rest on a further run, with no atom moved. All the others leave it out. In our tests on six compounds, our DFT code and VASP differed by 0.01 eV per atom on average in the coupling's effect on the formation energy.", "The hull is built from a list of measured and predicted phases of these elements, in the same method. Most of those were relaxed by a learned potential and then loosely by DFT, which in a few left the potential's cell as it was.", "In our tests the cohesive energies of 22 transition metals missed by 0.4 eV per atom on average, and a compound carries its elements' errors in proportion.", "The states at the Fermi level are averaged over about 0.1 eV.", "A label such as Y1 counts that element's sites, in the structure's order.", "The formation energy is relative to hcp Y (ferromagnetic in r²SCAN, unlike the real metal; the moments lower that metal by about 40 meV per Y atom), fcc Au and hcp Cd.", "Our list of phases has no other structure of this formula, so none was compared."], "structure": {"cell": {"a": 13.793, "b": 10.012, "c": 10.082}, "sites": [["Y", "8d", 0.3012, 0, 0], ["Y", "8f", 0, 0.1975, 0.2974], ["Au", "8f", 0, 0.0979, 0.5959], ["Au", "16g", 0.1406, 0.0219, 0.7911], ["Au", "16g", 0.1406, 0.2094, 0.0124], ["Cd", "4a", 0, 0, 0], ["Cd", "8e", 0.25, 0.2314, 0.25]], "relaxed_in": "r²SCAN", "before_relaxation": {"source": "a calculated one from the Materials Cloud three-dimensional crystals database, as copied in the data set Massive Atomic Diversity", "space_group": "Cmce", "cell": {"a": 13.598, "b": 9.914, "c": 9.993}, "sites": [["Y", "8d", 0.3015, 0, 0], ["Y", "8f", 0, 0.1966, 0.2965], ["Au", "8f", 0, 0.0981, 0.596], ["Au", "16g", 0.1409, 0.0244, 0.7911], ["Au", "16g", 0.1408, 0.2094, 0.0129], ["Cd", "4a", 0, 0, 0], ["Cd", "8e", 0.25, 0.2291, 0.25]]}}, "values": {"formation_energy_eV_per_atom": -0.737, "energy_above_hull_meV_per_atom": 0, "cohesive_energy_eV_per_atom": 3.91, "band_gap_eV": 0.0, "states_at_fermi_level_per_eV_per_atom": 0.43, "unenhanced_sommerfeld_coefficient_mJ_per_K2_per_mol_of_atoms": 1.01, "density_g_per_cm3": 12.7, "volume_Å3_per_atom": 20.47, "magnetic_order": "none", "formation_energy_with_spin_orbit_eV_per_atom": -0.75, "band_gap_with_spin_orbit_eV": 0.0, "states_at_fermi_level_with_spin_orbit_per_eV_per_atom": 0.41, "dimensions_of_bonding": 3, "is_polar": false, "nearest_neighbours_Å": {"Au–Au": 2.75, "Au–Cd": 2.84, "Y–Au": 2.88}, "neighbours": {"Y1": "10 Au (2 at 3.02, 4 at 3.05 and 4 at 3.07 Å) and 2 Cd at 3.50 Å", "Y2": "11 Au at 2.88 to 3.47 Å and 4 Cd (2 at 3.50, 1 at 3.59 and 1 at 3.65 Å)", "Au1": "5 Au (1 at 2.75, 2 at 2.86 and 2 at 2.87 Å) and 5 Y at 2.88 to 3.17 Å", "Au2": "4 Au at 2.87 to 3.13 Å, 3 Cd (1 at 2.87, 1 at 2.92 and 1 at 2.98 Å) and 4 Y at 3.05 to 3.41 Å", "Au3": "3 Cd (1 at 2.84, 1 at 2.86 and 1 at 3.10 Å), 4 Au at 2.86 to 3.14 Å and 4 Y (1 at 3.02, 2 at 3.05 and 1 at 3.47 Å)", "Cd1": "8 Au (4 at 2.86 and 4 at 2.87 Å) [distorted cube]", "Cd2": "8 Au at 2.84 to 3.10 Å and 4 Y at 3.50 Å"}, "shortest_distances_of_other_pairs_Å": {"Y–Y": 3.95}, "lowest_mixture_of_other_formulas": [{"formula": "YAu2", "space_group": "I4/mmm", "share_of_atoms": 0.706, "formation_energy_eV_per_atom": -0.919, "structure_is_from": "the Materials Project"}, {"formula": "Au2Cd3", "space_group": "P-3m1", "share_of_atoms": 0.294, "formation_energy_eV_per_atom": -0.216, "structure_is_from": "Alexandria"}], "energy_above_that_mixture_meV_per_atom": -25}, "notes_on_the_results": {"notes": ["No lower state came from starting with parallel or opposed spins."]}, "run_times": {"relaxation_and_ground_state": ["The learned potential PET-MAD, first guess at the structure, which DFT may not use (34 atoms): 12 s on 4 vCPUs (AMD EPYC).", "Our DFT code, r²SCAN single point, 12 runs: from 7 s (34 atoms, 48 k-points, light settings) to 2.3 min (34 atoms, 48 k-points, spin-polarised, light settings) on 16 vCPUs, summing to 9.6 min.", "Our DFT code, r²SCAN relaxation (34 atoms, 60 k-points, 4 steps): 27 s on 16 vCPUs (Intel Xeon).", "Our DFT code, r²SCAN single point with band energies (34 atoms, 60 k-points, bands at 76 k-points): 30 s on 16 vCPUs (AMD EPYC).", "Our DFT code, r²SCAN single point with density of states (34 atoms, 32 k-points, 256-point k-mesh for the density of states): 73 s on 16 vCPUs (Intel Xeon).", "Our DFT code, r²SCAN+SOC single point with density of states (34 atoms, 32 k-points, 256-point k-mesh for the density of states): 80 s on 16 vCPUs (AMD EPYC).", "Together these used 3.5 vCPU-hours."]}}